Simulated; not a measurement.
{"material": "P4₂/mnm V₈N(100) on Pnma PtSi(100)", "family": "joints between two conductors", "design": {"substrate": "PtSi", "film": "V8N", "fit": 1}, "method": "One abrupt interface between two stoichiometric slabs in vacuum, at 0 K, with the film strained to the substrate. Indices are on the axes of each space group's standard setting. Each crystal was relaxed beforehand in r²SCAN+rVV10 in VASP. The learned potential PET-MAD ranked its faces and endings, and with D3 chose the arrangement, and but for magnetic metals and some other magnets set the film's thinning and inner displacements and each slab's far face, which DFT holds as they are. r²SCAN+rVV10 in our DFT code (PAW, 480 eV, dipole correction) relaxed up to 6 Å on each side of the interface, and the same atoms of each slab alone, for up to three pairs of endings. The values are those of the pair with the highest work of separation less the cost of its two cuts, which is the potential's less what the bare slabs gain in DFT. That pair's bare film is then compared, by its shape, with a table, made once beforehand, of the substrates that this library's calculations relaxed for the same cut of its face. Here the most like of them lies clearly above the lowest in a cell that tiles this one, of those with no more paired anions. So the film is also started from that lowest slab, strained to fit, and relaxed and run in the same way as the search's. It ends 0.21 J/m² lower, so the work of separation, the film's bare levels and the contact potential are that film's.", "check_against_measurements": {"summary": "The works were compared with published values for 30 pairs. The 6 pairs of solid elements, whose values rest on estimated surface energies, were 0.27 J/m² off (root mean square), but the 24 of a metal on a carbide, nitride or boride, mostly measured as liquid drops and then raised by 28% (the median by which the solid metals' calculated surface energies exceed their liquids' measured surface tensions), were 1.3 J/m² too high on average, and their differences hardly beat predicting none (1.15 against 1.26 J/m²). The work functions of 41 faces, nearly all of elements, were 0.31 eV off, and 0.11 eV too low on average. Works between other compounds, and the distance, are unchecked. About a fifth of the library was added after this comparison: most of its magnets, ordered alloys and semimetals, every crystal of over 24 atoms, and those with Pr, Nd or a noble gas.", "properties": {"work of separation": {"bar": "missed, with an error in a change of 1.18 J/m², against a bar of 0.45 and 1.44 for predicting no change", "least_change_taken_as_resolved": "1.45 J/m²"}, "contact potential": {"bar": "missed, with an error in a change of 0.41 eV, against a bar of 0.30 and 0.82 for predicting no change", "least_change_taken_as_resolved": "0.45 eV"}}}, "warnings": ["Nothing tests how far the two crystals would react in time, or whether this interface could be grown. Other faces, endings or oxygen contents can give very different values."], "caution": "Some of these results are doubtful; see the notes after them.", "substrate": {"formula": "PtSi", "space_group": "Pnma", "lattice_lengths_A": [5.611, 3.606, 5.932], "face": "(100)", "cells_in_the_ending": 1, "outer_planes_before_relaxing": "Si, Pt₂ at 1.0 Å, Si at 2.0 Å, Si at 2.8 Å", "on_the_relaxed_bare_face": "each element's outermost atom lies at a depth of 0.0 Å for Si and 0.8 Å for Pt", "bare_work_function_eV": 5.19}, "film": {"formula": "V8N", "space_group": "P4_2/mnm", "lattice_lengths_A": [8.673, 8.673, 2.954], "face": "(100)", "cells_in_the_ending": 1, "outer_planes_before_relaxing": "V₂, V₂ at 2.0 Å, V₂ at 2.2 Å (the cut goes through a plane of V₄, and leaves it partly filled, with V₂)", "on_the_relaxed_bare_face": "each element's outermost atom lies at a depth of 0.0 Å for V and 2.7 Å for N", "note": "The lattice lengths are the unstrained crystal's, and the bare levels the strained film's.", "bare_work_function_eV": 3.76}, "fit": "4 cells of V₈N(100) on 5 of PtSi(100), with [001] along [001], in 107.0 Å² and 208 atoms; the film is strained by +4.0% and +0.4% in the plane and −2.4% along its normal", "values": {"work_of_separation_J_per_m2": 4.57, "shortest_distance_across_A": 2.39, "contact_potential_eV": -1.43}, "standard_errors": {"work_of_separation_J_per_m2": 0.04, "shortest_distance_across_A": 0.06, "contact_potential_eV": 0.47}, "definitions": {"work_of_separation_J_per_m2": "The energy to part the interface into two relaxed slabs, with the film still strained.", "shortest_distance_across_A": "The shortest distance between an atom of the substrate and one of the film.", "contact_potential_eV": "The film's work function less the substrate's, on the bare faces that join.", "standard_errors": "Rough allowances for tied endings or joined cells, a field in a slab, charge in r²SCAN's bands or a semimetal's gap on the k-mesh. They aren't statistical, and leave out the method's own error."}, "search": ["the learned potential PET-MAD, with D3's dispersion, relaxed 30 placings of 3 pairs of endings, and has a work of separation of 4.64 J/m² for this one, against its own bare slabs", "PtSi ends, before relaxing and in one cell of its face, in Si, Pt₂ at 1.0 Å, Si at 2.0 Å, Si at 2.8 Å", "V₈N ends, before relaxing and in one cell of its face, in V₂, V₂ at 2.0 Å, V₂ at 2.2 Å (the cut goes through a plane of V₄, and leaves it partly filled, with V₂)"], "other_endings": ["with V₈N ending in V₂, V₂ at 0.4 Å, N at 1.4 Å, V₃ at 2.4 Å, the search's own cells rank 0.01 J/m² behind in the same DFT, and that pair was taken no further", "with V₈N ending in V₂, N at 1.0 Å, V₃ at 2.0 Å, V at 2.4 Å (the cut goes through a plane of V₃, and leaves it partly filled, with V₂), the search's own cells rank 1.33 J/m² behind in the same DFT, and that pair was taken no further", "another pair of endings ties with the first, in this ranking or in the potential's alone, so its values could have come first"], "bonding": "shortest distance across 2.39 Å (V–Si, the film's atom first); contacts within 1.17 times their covalent radii and 0.7 Å of both atoms' shortest: V–Si 31.8 per nm² at 2.39–3.07 Å, V–Pt 32.7 per nm² at 2.48–3.15 Å", "structure": {"cell_A": [[0.0, 5.932, 0.0], [-18.031, 0.0, 0.0], [0.0, 0.0, 40.32]], "symbols": "Si Pt Pt Si Si Pt Pt Si Si Pt Pt Si Si Pt Pt Si Si Pt Pt Si Si Pt Pt Si Si Pt Pt Si Si Pt Pt Si Si Pt Pt Si Si Pt Pt Si Si Pt Pt Si Si Pt Pt Si Si Pt Pt Si Si Pt Pt Si Si Pt Pt Si Si Pt Pt Si Si Pt Pt Si Si Pt Pt Si Si Pt Pt Si Si Pt Pt Si Si Pt Pt Si Si Pt Pt Si Si Pt Pt Si Si Pt Pt Si Si Pt Pt Si V V N V V V V V V V V N V V V V V V V V N V V V V V V V V N V V V V V V V V N V V V V V V V V N V V V V V V V V N V V V V V V V V N V V V V V V V V N V V V V V V V V N V V V V V V V V N V V V V V V V V N V V V V V V", "substrate_atoms": 100, "positions_from_the_learned_potential_A": [[-13.53, 0.51, 7.25], [-11.73, 1.81, 8.06], [-13.53, 4.21, 8.17], [-11.73, 5.47, 9.01], [-13.53, 2.47, 9.84], [-11.73, 1.11, 10.9], [-13.53, 4.75, 10.99], [-11.73, 3.41, 11.86], [-13.52, 0.49, 12.73], [-11.72, 1.82, 13.69], [-13.52, 4.11, 13.75], [-11.72, 5.44, 14.72], [-13.48, 2.48, 15.52], [-11.69, 1.13, 16.48], [-13.61, 4.76, 16.37], [-11.75, 3.46, 17.34], [-13.76, 0.85, 18.6], [-11.65, 2.03, 19.22], [-13.27, 4.45, 18.99], [-10.96, 5.66, 18.74], [-9.93, 0.51, 7.25], [-8.12, 1.81, 8.06], [-9.92, 4.21, 8.17], [-8.12, 5.47, 9.01], [-9.92, 2.47, 9.84], [-8.12, 1.11, 10.9], [-9.92, 4.75, 10.99], [-8.12, 3.41, 11.86], [-9.92, 0.49, 12.73], [-8.11, 1.82, 13.69], [-9.92, 4.11, 13.75], [-8.11, 5.44, 14.72], [-9.91, 2.5, 15.53], [-8.15, 1.14, 16.57], [-9.94, 4.79, 16.63], [-8.2, 3.45, 17.57], [-9.1, 1.57, 18.86], [-7.27, 1.44, 20.5], [-9.49, 3.12, 20.79], [-7.89, 5.01, 20.72], [-6.32, 0.51, 7.25], [-4.52, 1.81, 8.06], [-6.32, 4.21, 8.17], [-4.51, 5.47, 9.01], [-6.32, 2.47, 9.84], [-4.51, 1.11, 10.9], [-6.32, 4.75, 10.99], [-4.51, 3.41, 11.86], [-6.31, 0.49, 12.73], [-4.51, 1.82, 13.69], [-6.31, 4.11, 13.75], [-4.51, 5.44, 14.72], [-6.35, 2.45, 15.53], [-4.41, 1.19, 16.36], [-6.3, 4.78, 16.49], [-4.56, 3.42, 17.44], [-6.64, 0.26, 18.43], [-4.78, 1.52, 19.02], [-6.46, 3.89, 19.24], [-3.55, 5.39, 19.62], [-2.71, 0.51, 7.25], [-0.91, 1.81, 8.06], [-2.71, 4.21, 8.17], [-0.91, 5.47, 9.01], [-2.71, 2.47, 9.84], [-0.91, 1.11, 10.9], [-2.71, 4.75, 10.99], [-0.91, 3.41, 11.86], [-2.7, 0.49, 12.73], [-0.9, 1.82, 13.69], [-2.7, 4.11, 13.75], [-0.9, 5.44, 14.72], [-2.56, 2.51, 15.55], [-0.72, 1.16, 16.48], [-2.56, 4.79, 16.59], [-0.68, 3.48, 17.58], [-2.46, 0.97, 18.15], [-0.45, 1.91, 19.46], [-2.7, 3.32, 19.0], [-0.54, 0.15, 21.09], [-17.14, 0.51, 7.25], [-15.34, 1.81, 8.06], [-17.14, 4.21, 8.17], [-15.33, 5.47, 9.01], [-17.13, 2.47, 9.84], [-15.33, 1.11, 10.9], [-17.14, 4.75, 10.99], [-15.33, 3.41, 11.86], [-17.13, 0.49, 12.73], [-15.33, 1.82, 13.69], [-17.13, 4.11, 13.75], [-15.33, 5.44, 14.72], [-16.97, 2.55, 15.62], [-15.14, 1.21, 16.62], [-16.92, 4.82, 16.77], [-15.24, 3.4, 17.76], [-17.0, 0.17, 18.79], [-15.68, 1.97, 19.72], [-17.24, 4.25, 20.38], [-14.87, 4.56, 20.81], [-9.06, 0.12, 33.07], [-6.88, 4.57, 33.02], [-5.62, 0.13, 32.53], [-4.76, 4.58, 31.46], [-2.33, 0.13, 31.47], [-9.14, 4.58, 31.24], [-7.03, 0.13, 31.05], [-2.58, 4.58, 29.54], [-4.64, 0.13, 29.28], [-6.84, 4.58, 29.11], [-9.19, 0.13, 29.11], [-10.21, 4.58, 28.18], [-2.21, 0.13, 27.22], [-4.55, 4.57, 27.23], [-6.76, 0.14, 27.12], [-8.82, 4.58, 26.85], [-4.3, 0.16, 25.36], [-2.19, 4.61, 25.09], [-9.06, 0.13, 24.93], [-6.75, 4.58, 24.95], [-5.71, 0.15, 24.09], [-4.6, 4.58, 23.2], [-2.32, 0.13, 23.05], [-9.2, 4.59, 22.92], [-7.09, 0.16, 22.79], [-2.27, 4.31, 21.34], [-5.24, 5.76, 21.17], [-0.04, 0.12, 33.07], [-15.89, 4.57, 33.02], [-14.64, 0.13, 32.53], [-13.78, 4.58, 31.46], [-11.35, 0.13, 31.47], [-0.13, 4.58, 31.24], [-16.05, 0.13, 31.05], [-11.59, 4.58, 29.54], [-13.65, 0.13, 29.28], [-15.85, 4.58, 29.11], [-0.17, 0.13, 29.11], [-1.2, 4.58, 28.18], [-11.22, 0.13, 27.22], [-13.56, 4.57, 27.23], [-15.77, 0.14, 27.12], [-17.83, 4.58, 26.85], [-13.37, 0.09, 25.27], [-11.27, 4.52, 25.05], [-18.03, 0.17, 24.9], [-15.75, 4.58, 24.86], [-14.8, 0.08, 23.86], [-13.65, 4.52, 23.04], [-11.33, 0.02, 23.07], [-0.06, 4.58, 23.0], [-16.0, 0.23, 22.35], [-11.6, 4.38, 21.0], [-12.92, 0.36, 20.98], [-9.06, 3.09, 33.07], [-6.88, 1.61, 33.02], [-5.62, 3.09, 32.53], [-4.76, 1.61, 31.46], [-2.33, 3.09, 31.47], [-9.14, 1.61, 31.24], [-7.03, 3.09, 31.05], [-2.58, 1.61, 29.54], [-4.64, 3.09, 29.28], [-6.84, 1.62, 29.11], [-9.19, 3.09, 29.11], [-10.21, 1.61, 28.18], [-2.21, 3.09, 27.22], [-4.55, 1.61, 27.23], [-6.76, 3.1, 27.12], [-8.82, 1.61, 26.85], [-4.33, 3.11, 25.31], [-2.21, 1.63, 25.04], [-9.05, 3.09, 24.92], [-6.73, 1.69, 24.95], [-5.79, 3.12, 23.95], [-4.66, 1.62, 23.12], [-2.39, 3.02, 23.12], [-9.11, 1.64, 22.94], [-6.9, 3.32, 22.35], [-2.71, 1.45, 20.96], [-4.59, 3.07, 21.09], [-0.04, 3.09, 33.07], [-15.89, 1.61, 33.02], [-14.64, 3.09, 32.53], [-13.78, 1.61, 31.46], [-11.35, 3.09, 31.47], [-0.13, 1.61, 31.24], [-16.05, 3.09, 31.05], [-11.59, 1.61, 29.54], [-13.65, 3.09, 29.28], [-15.85, 1.62, 29.11], [-0.17, 3.09, 29.11], [-1.2, 1.61, 28.18], [-11.22, 3.09, 27.22], [-13.56, 1.61, 27.23], [-15.77, 3.1, 27.12], [-17.83, 1.61, 26.85], [-13.36, 3.08, 25.31], [-11.26, 1.6, 25.03], [-18.03, 3.09, 24.91], [-15.77, 1.58, 24.87], [-14.76, 3.08, 23.94], [-13.62, 1.56, 23.22], [-11.36, 2.87, 22.95], [-0.13, 1.76, 22.81], [-15.98, 2.99, 22.46], [-10.0, 0.42, 20.9], [-13.5, 2.55, 21.0]], "relaxed_positions_A": [[-13.53, 0.51, 7.25], [-11.73, 1.81, 8.06], [-13.53, 4.21, 8.17], [-11.73, 5.47, 9.01], [-13.53, 2.47, 9.84], [-11.73, 1.11, 10.9], [-13.53, 4.75, 10.99], [-11.73, 3.41, 11.86], [-13.52, 0.49, 12.73], [-11.72, 1.82, 13.69], [-13.52, 4.11, 13.75], [-11.72, 5.44, 14.72], [-13.55, 2.47, 15.54], [-11.74, 1.17, 16.46], [-13.65, 4.74, 16.39], [-11.76, 3.48, 17.33], [-13.79, 0.94, 18.73], [-11.57, 2.1, 19.23], [-13.22, 4.53, 19.0], [-10.88, 5.68, 18.76], [-9.93, 0.51, 7.25], [-8.12, 1.81, 8.06], [-9.92, 4.21, 8.17], [-8.12, 5.47, 9.01], [-9.92, 2.47, 9.84], [-8.12, 1.11, 10.9], [-9.92, 4.75, 10.99], [-8.12, 3.41, 11.86], [-9.92, 0.49, 12.73], [-8.11, 1.82, 13.69], [-9.92, 4.11, 13.75], [-8.11, 5.44, 14.72], [-9.93, 2.49, 15.55], [-8.16, 1.17, 16.55], [-9.96, 4.82, 16.61], [-8.2, 3.48, 17.58], [-9.04, 1.58, 18.87], [-7.16, 1.44, 20.45], [-9.41, 3.16, 20.83], [-7.74, 4.98, 20.75], [-6.32, 0.51, 7.25], [-4.52, 1.81, 8.06], [-6.32, 4.21, 8.17], [-4.51, 5.47, 9.01], [-6.32, 2.47, 9.84], [-4.51, 1.11, 10.9], [-6.32, 4.75, 10.99], [-4.51, 3.41, 11.86], [-6.31, 0.49, 12.73], [-4.51, 1.82, 13.69], [-6.31, 4.11, 13.75], [-4.51, 5.44, 14.72], [-6.37, 2.48, 15.55], [-4.51, 1.19, 16.36], [-6.35, 4.81, 16.48], [-4.54, 3.45, 17.47], [-6.39, 0.31, 18.42], [-4.57, 1.63, 19.04], [-6.34, 3.92, 19.19], [-2.63, 4.54, 21.33], [-2.71, 0.51, 7.25], [-0.91, 1.81, 8.06], [-2.71, 4.21, 8.17], [-0.91, 5.47, 9.01], [-2.71, 2.47, 9.84], [-0.91, 1.11, 10.9], [-2.71, 4.75, 10.99], [-0.91, 3.41, 11.86], [-2.7, 0.49, 12.73], [-0.9, 1.82, 13.69], [-2.7, 4.11, 13.75], [-0.9, 5.44, 14.72], [-2.68, 2.49, 15.54], [-0.86, 1.18, 16.38], [-2.72, 4.81, 16.49], [-0.84, 3.47, 17.54], [-2.76, 0.23, 18.55], [-0.88, 1.6, 19.05], [-2.72, 3.82, 19.11], [-0.5, 0.39, 21.15], [-17.14, 0.51, 7.25], [-15.34, 1.81, 8.06], [-17.14, 4.21, 8.17], [-15.33, 5.47, 9.01], [-17.13, 2.47, 9.84], [-15.33, 1.11, 10.9], [-17.14, 4.75, 10.99], [-15.33, 3.41, 11.86], [-17.13, 0.49, 12.73], [-15.33, 1.82, 13.69], [-17.13, 4.11, 13.75], [-15.33, 5.44, 14.72], [-17.03, 2.48, 15.59], [-15.21, 1.19, 16.7], [-17.06, 4.79, 16.61], [-15.37, 3.5, 17.82], [-17.03, 0.3, 18.49], [-16.07, 2.18, 19.67], [-16.81, 4.87, 20.44], [-14.53, 4.73, 20.98], [-9.02, 0.19, 33.17], [-6.84, 4.64, 33.11], [-5.59, 0.19, 32.62], [-4.72, 4.65, 31.55], [-2.3, 0.19, 31.56], [-9.1, 4.64, 31.33], [-6.99, 0.19, 31.14], [-2.54, 4.64, 29.63], [-4.6, 0.19, 29.37], [-6.8, 4.65, 29.2], [-9.15, 0.19, 29.2], [-10.18, 4.64, 28.27], [-2.17, 0.19, 27.32], [-4.51, 4.64, 27.32], [-6.72, 0.2, 27.21], [-8.78, 4.65, 26.94], [-4.29, 0.2, 25.42], [-2.2, 4.65, 25.13], [-9.01, 0.17, 25.0], [-6.71, 4.64, 25.01], [-5.67, 0.18, 24.11], [-4.58, 4.66, 23.2], [-2.33, 0.21, 23.12], [-9.12, 4.64, 22.95], [-7.01, 0.24, 22.77], [-0.31, 3.03, 21.08], [-4.87, 5.78, 20.99], [-0.0, 0.19, 33.17], [-15.86, 4.64, 33.11], [-14.6, 0.19, 32.62], [-13.74, 4.65, 31.55], [-11.31, 0.19, 31.56], [-0.09, 4.64, 31.33], [-16.01, 0.19, 31.14], [-11.55, 4.64, 29.63], [-13.62, 0.19, 29.37], [-15.81, 4.65, 29.2], [-0.13, 0.19, 29.2], [-1.16, 4.64, 28.27], [-11.18, 0.19, 27.32], [-13.53, 4.64, 27.32], [-15.73, 0.2, 27.21], [-17.8, 4.65, 26.94], [-13.29, 0.17, 25.39], [-11.19, 4.6, 25.13], [-18.0, 0.18, 24.98], [-15.69, 4.66, 24.96], [-14.7, 0.17, 23.97], [-13.57, 4.6, 23.17], [-11.25, 0.07, 23.13], [-0.16, 4.65, 22.98], [-15.96, 0.35, 22.5], [-11.66, 4.29, 21.06], [-12.67, 0.49, 21.05], [-9.02, 3.16, 33.17], [-6.84, 1.67, 33.11], [-5.59, 3.16, 32.62], [-4.72, 1.68, 31.55], [-2.3, 3.16, 31.56], [-9.1, 1.68, 31.33], [-6.99, 3.16, 31.14], [-2.54, 1.68, 29.63], [-4.6, 3.16, 29.37], [-6.8, 1.68, 29.2], [-9.15, 3.16, 29.2], [-10.18, 1.68, 28.27], [-2.17, 3.16, 27.32], [-4.51, 1.67, 27.32], [-6.72, 3.17, 27.21], [-8.78, 1.68, 26.94], [-4.3, 3.17, 25.41], [-2.18, 1.67, 25.18], [-8.99, 3.15, 24.97], [-6.72, 1.71, 24.99], [-5.71, 3.17, 24.05], [-4.59, 1.67, 23.23], [-2.33, 3.08, 23.21], [-9.04, 1.64, 22.98], [-6.88, 3.26, 22.5], [-2.7, 1.67, 21.08], [-4.77, 2.98, 21.17], [-0.0, 3.16, 33.17], [-15.86, 1.67, 33.11], [-14.6, 3.16, 32.62], [-13.74, 1.68, 31.55], [-11.31, 3.16, 31.56], [-0.09, 1.68, 31.33], [-16.01, 3.16, 31.14], [-11.55, 1.68, 29.63], [-13.62, 3.16, 29.37], [-15.81, 1.68, 29.2], [-0.13, 3.16, 29.2], [-1.16, 1.68, 28.27], [-11.18, 3.16, 27.32], [-13.53, 1.67, 27.32], [-15.73, 3.17, 27.21], [-17.8, 1.68, 26.94], [-13.31, 3.15, 25.39], [-11.18, 1.68, 25.08], [-18.01, 3.2, 25.03], [-15.7, 1.69, 24.98], [-14.71, 3.16, 24.01], [-13.58, 1.63, 23.25], [-11.31, 2.94, 23.0], [-0.11, 1.73, 23.1], [-15.92, 3.14, 22.52], [-9.87, 0.39, 20.91], [-13.77, 2.4, 20.93]], "largest_force_eV_per_A": 0.03}, "notes_on_the_results": {"warnings": ["The joined cell has rearranged, moving an atom of Si in PtSi by 2.3 Å and an atom of V in V₈N by 2.8 Å, and another search could end elsewhere.", "The crystals have begun to react or mix, and the values include that. These atoms have lost at least half of their shortest bonds to their own crystal, and are bonded to the other: 1 Pt of PtSi (from Si to V) and 1 Si of PtSi (from Pt to V).", "Alone, the slab of V₈N has rearranged, moving an atom of V by 2.6 Å. Its bare levels are that slab's, and the work is measured against it.", "The joined cell is the search's own, and wasn't started again from the lower bare film, so it may not be the lowest. A lower one would have a higher work, and could have another line-up and dipole.", "The comparison with measurements had each search's own bare slabs and joined cell, so it doesn't test a work that is found this way."]}, "run_times": ["structure search with the learned potential PET-MAD and D3 (208 atoms): 730 s on 16 vCPUs (AMD EPYC).", "r²SCAN+rVV10 relaxation of a slab in our DFT code, 8 runs (100 to 208 atoms): 108 to 4,135 s each on 16 vCPUs (AMD EPYC, Intel Xeon).", "r²SCAN+rVV10 single point of a slab in our DFT code, 3 runs (208 atoms): 232 to 405 s each on 60 vCPUs (AMD EPYC, Intel Xeon).", "r²SCAN+rVV10 single point of a slab in our DFT code, 4 runs (100 to 108 atoms): 100 to 167 s each on 16 vCPUs (AMD EPYC).", "r²SCAN+rVV10 relaxation of the film that starts from the table's slab in our DFT code (108 atoms): 235 s on 16 vCPUs (Intel Xeon).", "r²SCAN+rVV10 single point of the film that starts from the table's slab in our DFT code (108 atoms): 62 s on 16 vCPUs (Intel Xeon)."]}